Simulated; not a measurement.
{"series": "ZrO2 with 2n La on cation sites and n anion vacancies, in a cell of 32 formula units, as a (111) film at 0% strain", "what_changes": "the number n", "about": "These values are gathered from the members' own records, and the series may have further members that aren't given here. A pair of members is compared in the methods that have both. The methods disagree on it if two put it in opposite orders, each by more than any stated margin, and it's otherwise too close to tell if one is within that margin. Signs are counted likewise. A percentage is null where the mean size is within the margin. Agreement between methods doesn't show that they're right.", "quantities": [{"quantity": "the monoclinic (P2₁/c) phase's energy over that of the polar phase in the film's named orientation, in meV per formula unit", "methods_and_checks": ["DFT, from structures that the learned potential PET-MAD proposed. Each semilocal functional has its own relaxations, and any other method is a single point on those of r²SCAN+rVV10. A film is a bulk cell, strained from its own composition's stress-free polar phase. This phase takes its lowest orientation on that plane in r²SCAN+rVV10, while the polar one that it's set against isn't turned. The other methods mostly keep that orientation, which needn't be their lowest. The nearest checks against measurements follow, for r²SCAN+rVV10. The tetragonal phase's energy over the monoclinic's at 0 K, against the heats of that change in hot HfO2 and ZrO2: 28% too high on 2 values (mark 30%); the change is 98% off. This missed our marks. Whether the dopants with which one lab found a high remanent polarisation (Y, La, Sr, Ba, Nd, Sm and Er) favour polar over monoclinic HfO2, at 6.25%, more than those with a low one (Al, Ga, In, Mg, Co and Ni): 42 of 42 pairs go the right way. This met our marks. The order within either group wasn't tested. Which way HfO2's phases move with more Y, Sr, Ba, Mg or Ce, against experiment: 5 of 6 go the right way. This met our marks. The wrong one is Mg's."], "members": [{"member": "n = 0 (Zr32O64)", "note": "Its own record lists a doubt. The cell that is listed as the monoclinic phase is strongly distorted, and lies 37% of the way to the tetragonal phase.", "r²SCAN": 27.6, "PBEsol": 36.7, "LDA": 58.0, "HSE06": 16.1}, {"member": "n = 1 (Zr30La2O63)", "note": "Its own record lists a doubt. The cell that is listed as the monoclinic phase is strongly distorted, and lies 25% of the way to the polar phase.", "r²SCAN": 60.3, "PBEsol": 54.7, "LDA": 59.0, "HSE06": 66.1}, {"member": "n = 2 (Zr28La4O62)", "note": "The polar phase isn't kept in LDA. Its own record lists a doubt. The cell that is listed as the polar phase is strongly distorted, and lies 39% of the way to the tetragonal phase. The cell that is listed as the monoclinic phase is strongly distorted, and lies 28% of the way to the antipolar phase.", "r²SCAN": 81.0, "PBEsol": 80.6, "HSE06": 86.0}]}, {"quantity": "the tetragonal (P4₂/nmc) phase's energy over that of the polar phase in the film's named orientation, in meV per formula unit", "methods_and_checks": ["DFT, from structures that the learned potential PET-MAD proposed. Each semilocal functional has its own relaxations, and any other method is a single point on those of r²SCAN+rVV10. A film is a bulk cell, strained from its own composition's stress-free polar phase. This phase takes its lowest orientation on that plane in r²SCAN+rVV10, while the polar one that it's set against isn't turned. The other methods mostly keep that orientation, which needn't be their lowest. The nearest checks against measurements follow, for r²SCAN+rVV10. The tetragonal phase's energy over the monoclinic's at 0 K, against the heats of that change in hot HfO2 and ZrO2: 28% too high on 2 values (mark 30%); the change is 98% off. This missed our marks. Whether the dopants with which one lab found a high remanent polarisation (Y, La, Sr, Ba, Nd, Sm and Er) favour polar over monoclinic HfO2, at 6.25%, more than those with a low one (Al, Ga, In, Mg, Co and Ni): 42 of 42 pairs go the right way. This met our marks. The order within either group wasn't tested. Which way HfO2's phases move with more Y, Sr, Ba, Mg or Ce, against experiment: 5 of 6 go the right way. This met our marks. The wrong one is Mg's."], "members": [{"member": "n = 0 (Zr32O64)", "r²SCAN+rVV10": 27.8, "r²SCAN": 31.0, "PBEsol": 27.1, "LDA": 12.6, "HSE06": 32.5}, {"member": "n = 1 (Zr30La2O63)", "r²SCAN": 4.5, "PBEsol": 0.9, "LDA": -12.6, "HSE06": 5.2}, {"member": "n = 2 (Zr28La4O62)", "note": "The polar phase isn't kept in LDA. Its own record lists a doubt. The cell that is listed as the polar phase is strongly distorted, and lies 39% of the way to the tetragonal phase.", "r²SCAN": -23.5, "PBEsol": -28.8, "HSE06": -22.2}]}, {"quantity": "the best-oriented polar phase's energy over that of the polar phase in the film's named orientation, in meV per formula unit", "methods_and_checks": ["DFT, from structures that the learned potential PET-MAD proposed. Each semilocal functional has its own relaxations, and any other method is a single point on those of r²SCAN+rVV10. A film is a bulk cell, strained from its own composition's stress-free polar phase. This phase takes its lowest orientation on that plane in r²SCAN+rVV10, while the polar one that it's set against isn't turned. The other methods mostly keep that orientation, which needn't be their lowest. The nearest checks against measurements follow, for r²SCAN+rVV10. The tetragonal phase's energy over the monoclinic's at 0 K, against the heats of that change in hot HfO2 and ZrO2: 28% too high on 2 values (mark 30%); the change is 98% off. This missed our marks. Whether the dopants with which one lab found a high remanent polarisation (Y, La, Sr, Ba, Nd, Sm and Er) favour polar over monoclinic HfO2, at 6.25%, more than those with a low one (Al, Ga, In, Mg, Co and Ni): 42 of 42 pairs go the right way. This met our marks. The order within either group wasn't tested. Which way HfO2's phases move with more Y, Sr, Ba, Mg or Ce, against experiment: 5 of 6 go the right way. This met our marks. The wrong one is Mg's."], "members": [{"member": "n = 0 (Zr32O64)", "r²SCAN+rVV10": 0.0, "r²SCAN": 0.0, "PBEsol": 0.0, "LDA": 0.0, "HSE06": 0.0}, {"member": "n = 1 (Zr30La2O63)", "r²SCAN+rVV10": 0.0, "r²SCAN": 0.0, "PBEsol": 0.0, "LDA": 0.0, "HSE06": 0.0}, {"member": "n = 2 (Zr28La4O62)", "note": "The polar phase isn't kept in LDA. Its own record lists a doubt. The cell that is listed as the polar phase is strongly distorted, and lies 39% of the way to the tetragonal phase. The cell that is listed as the best-oriented polar phase is strongly distorted, and lies 39% of the way to the tetragonal phase. In LDA, the best-oriented polar phase relaxed to a structure nearer to the cubic phase.", "r²SCAN+rVV10": 0.0, "r²SCAN": 0.0, "PBEsol": 0.0, "HSE06": 0.0}], "agreement": {"margin": 2.0, "all methods": {"on_each_member's_sign": {"agree": 0, "disagree": 0, "too_close_to_tell": 3}, "on_each_pair's_order": {"agree": 0, "disagree": 0, "too_close_to_tell": 3}}, "r²SCAN against r²SCAN+rVV10": {"on_each_member's_sign": {"agree": 0, "disagree": 0, "too_close_to_tell": 3}, "on_each_pair's_order": {"agree": 0, "disagree": 0, "too_close_to_tell": 3}, "mean_difference": 0.0, "mean_absolute_difference_as_percent_of_the_mean_size": null, "mean_absolute_difference_in_changes_between_members_as_percent_of_their_mean_size": null}, "PBEsol against r²SCAN+rVV10": {"on_each_member's_sign": {"agree": 0, "disagree": 0, "too_close_to_tell": 3}, "on_each_pair's_order": {"agree": 0, "disagree": 0, "too_close_to_tell": 3}, "mean_difference": 0.0, "mean_absolute_difference_as_percent_of_the_mean_size": null, "mean_absolute_difference_in_changes_between_members_as_percent_of_their_mean_size": null}, "HSE06 against r²SCAN+rVV10": {"on_each_member's_sign": {"agree": 0, "disagree": 0, "too_close_to_tell": 3}, "on_each_pair's_order": {"agree": 0, "disagree": 0, "too_close_to_tell": 3}, "mean_difference": 0.0, "mean_absolute_difference_as_percent_of_the_mean_size": null, "mean_absolute_difference_in_changes_between_members_as_percent_of_their_mean_size": null}, "LDA against r²SCAN+rVV10": {"on_each_member's_sign": {"agree": 0, "disagree": 0, "too_close_to_tell": 2}, "on_each_pair's_order": {"agree": 0, "disagree": 0, "too_close_to_tell": 1}, "mean_difference": 0.0, "mean_absolute_difference_as_percent_of_the_mean_size": null, "mean_absolute_difference_in_changes_between_members_as_percent_of_their_mean_size": null}}}, {"quantity": "the polar phase's gap, in eV", "methods_and_checks": ["DFT, from structures that the learned potential PET-MAD proposed. Each semilocal functional has its own relaxations, and any other method is a single point on those of r²SCAN+rVV10. A film is a bulk cell, strained from its own composition's stress-free polar phase. The gap counts a defect's level. The nearest checks against measurements follow. The HSE06 gap, against a film of Hf0.5Zr0.5O2: 6% too high on 1 value (mark 10%). This met our marks."], "members": [{"member": "n = 0 (Zr32O64)", "r²SCAN+rVV10": 4.4, "r²SCAN": 4.4, "PBEsol": 3.87, "LDA": 3.9, "HSE06": 5.52}, {"member": "n = 1 (Zr30La2O63)", "r²SCAN+rVV10": 3.84, "r²SCAN": 3.88, "PBEsol": 3.39, "LDA": 3.37, "HSE06": 4.91}, {"member": "n = 2 (Zr28La4O62)", "note": "The polar phase isn't kept in LDA. Its own record lists a doubt. The cell that is listed as the polar phase is strongly distorted, and lies 39% of the way to the tetragonal phase.", "r²SCAN+rVV10": 4.04, "r²SCAN": 4.09, "PBEsol": 3.57, "HSE06": 5.16}], "agreement": {"margin": 0.03, "all methods": {"on_each_member's_sign": {"agree": 3, "disagree": 0}, "on_each_pair's_order": {"agree": 3, "disagree": 0}}, "r²SCAN against r²SCAN+rVV10": {"on_each_member's_sign": {"agree": 3, "disagree": 0}, "on_each_pair's_order": {"agree": 3, "disagree": 0}, "mean_difference": 0.03, "mean_absolute_difference_as_percent_of_the_mean_size": 0.7, "mean_absolute_difference_in_changes_between_members_as_percent_of_their_mean_size": 8.9}, "PBEsol against r²SCAN+rVV10": {"on_each_member's_sign": {"agree": 3, "disagree": 0}, "on_each_pair's_order": {"agree": 3, "disagree": 0}, "mean_difference": -0.483, "mean_absolute_difference_as_percent_of_the_mean_size": 11.8, "mean_absolute_difference_in_changes_between_members_as_percent_of_their_mean_size": 14.3}, "HSE06 against r²SCAN+rVV10": {"on_each_member's_sign": {"agree": 3, "disagree": 0}, "on_each_pair's_order": {"agree": 3, "disagree": 0}, "mean_difference": 1.1, "mean_absolute_difference_as_percent_of_the_mean_size": 27.0, "mean_absolute_difference_in_changes_between_members_as_percent_of_their_mean_size": 8.9}, "LDA against r²SCAN+rVV10": {"on_each_member's_sign": {"agree": 2, "disagree": 0}, "on_each_pair's_order": {"agree": 1, "disagree": 0}, "mean_difference": -0.485, "mean_absolute_difference_as_percent_of_the_mean_size": 11.8, "mean_absolute_difference_in_changes_between_members_as_percent_of_their_mean_size": 5.4}}}, {"quantity": "the barrier to uniform reversal by the tetragonal structure, in meV per formula unit", "methods_and_checks": ["DFT, from structures that the learned potential PET-MAD proposed. Each semilocal functional has its own relaxations, and any other method is a single point on those of r²SCAN+rVV10. A film is a bulk cell, strained from its own composition's stress-free polar phase. A barrier is its top over the starting state, so it leaves out the larger climb from any lower structure on the way. Barriers have no measured values. The nearest checks against measurements follow, for r²SCAN+rVV10. The steepest slope of a uniform reversal's energy against its polarisation, on the route where it's least, against the coercive fields along c of (111) HfO2 films with Ce, Y or Zr: 7.7 times as large on 5 values (mark 50%). This missed our marks. Films switch by nuclei and moving walls."], "members": [{"member": "n = 0 (Zr32O64)", "r²SCAN+rVV10": 42.7, "r²SCAN": 41.2, "PBEsol": 42.0, "LDA": 39.8, "HSE06": 41.2}, {"member": "n = 1 (Zr30La2O63)", "r²SCAN+rVV10": 48.9, "r²SCAN": 50.2, "PBEsol": 44.9, "LDA": 42.4, "HSE06": 45.3}, {"member": "n = 2 (Zr28La4O62)", "note": "No value, as the reversed state relaxed to a structure nearer to the tetragonal phase."}], "agreement": {"margin": 2.0, "all methods": {"on_each_member's_sign": {"agree": 2, "disagree": 0}, "on_each_pair's_order": {"agree": 1, "disagree": 0}}, "r²SCAN against r²SCAN+rVV10": {"on_each_member's_sign": {"agree": 2, "disagree": 0}, "on_each_pair's_order": {"agree": 1, "disagree": 0}, "mean_difference": -0.1, "mean_absolute_difference_as_percent_of_the_mean_size": 3.1, "mean_absolute_difference_in_changes_between_members_as_percent_of_their_mean_size": 45.2}, "PBEsol against r²SCAN+rVV10": {"on_each_member's_sign": {"agree": 2, "disagree": 0}, "on_each_pair's_order": {"agree": 1, "disagree": 0}, "mean_difference": -2.35, "mean_absolute_difference_as_percent_of_the_mean_size": 5.1, "mean_absolute_difference_in_changes_between_members_as_percent_of_their_mean_size": 53.2}, "LDA against r²SCAN+rVV10": {"on_each_member's_sign": {"agree": 2, "disagree": 0}, "on_each_pair's_order": {"agree": 1, "disagree": 0}, "mean_difference": -4.7, "mean_absolute_difference_as_percent_of_the_mean_size": 10.3, "mean_absolute_difference_in_changes_between_members_as_percent_of_their_mean_size": 58.1}, "HSE06 against r²SCAN+rVV10": {"on_each_member's_sign": {"agree": 2, "disagree": 0}, "on_each_pair's_order": {"agree": 1, "disagree": 0}, "mean_difference": -2.55, "mean_absolute_difference_as_percent_of_the_mean_size": 5.6, "mean_absolute_difference_in_changes_between_members_as_percent_of_their_mean_size": 33.9}}}, {"quantity": "the barrier to uniform reversal across the cation planes, in meV per formula unit", "methods_and_checks": ["DFT, from structures that the learned potential PET-MAD proposed. Each semilocal functional has its own relaxations, and any other method is a single point on those of r²SCAN+rVV10. A film is a bulk cell, strained from its own composition's stress-free polar phase. A barrier is its top over the starting state, so it leaves out the larger climb from any lower structure on the way. Barriers have no measured values. The nearest checks against measurements follow, for r²SCAN+rVV10. The steepest slope of a uniform reversal's energy against its polarisation, on the route where it's least, against the coercive fields along c of (111) HfO2 films with Ce, Y or Zr: 7.7 times as large on 5 values (mark 50%). This missed our marks. Films switch by nuclei and moving walls."], "members": [{"member": "n = 0 (Zr32O64)", "r²SCAN+rVV10": 133.0, "r²SCAN": 145.4, "PBEsol": 138.3, "LDA": 137.2, "HSE06": 166.5}, {"member": "n = 1 (Zr30La2O63)", "r²SCAN+rVV10": 124.5, "r²SCAN": 135.0, "PBEsol": 126.8, "LDA": 125.9, "HSE06": 152.5}, {"member": "n = 2 (Zr28La4O62)", "note": "No value, as the reversed state relaxed to a structure nearer to the tetragonal phase."}], "agreement": {"margin": 2.0, "all methods": {"on_each_member's_sign": {"agree": 2, "disagree": 0}, "on_each_pair's_order": {"agree": 1, "disagree": 0}}, "r²SCAN against r²SCAN+rVV10": {"on_each_member's_sign": {"agree": 2, "disagree": 0}, "on_each_pair's_order": {"agree": 1, "disagree": 0}, "mean_difference": 11.5, "mean_absolute_difference_as_percent_of_the_mean_size": 8.9, "mean_absolute_difference_in_changes_between_members_as_percent_of_their_mean_size": 22.4}, "PBEsol against r²SCAN+rVV10": {"on_each_member's_sign": {"agree": 2, "disagree": 0}, "on_each_pair's_order": {"agree": 1, "disagree": 0}, "mean_difference": 3.8, "mean_absolute_difference_as_percent_of_the_mean_size": 3.0, "mean_absolute_difference_in_changes_between_members_as_percent_of_their_mean_size": 35.3}, "LDA against r²SCAN+rVV10": {"on_each_member's_sign": {"agree": 2, "disagree": 0}, "on_each_pair's_order": {"agree": 1, "disagree": 0}, "mean_difference": 2.8, "mean_absolute_difference_as_percent_of_the_mean_size": 2.2, "mean_absolute_difference_in_changes_between_members_as_percent_of_their_mean_size": 32.9}, "HSE06 against r²SCAN+rVV10": {"on_each_member's_sign": {"agree": 2, "disagree": 0}, "on_each_pair's_order": {"agree": 1, "disagree": 0}, "mean_difference": 30.8, "mean_absolute_difference_as_percent_of_the_mean_size": 23.9, "mean_absolute_difference_in_changes_between_members_as_percent_of_their_mean_size": 64.7}}}, {"quantity": "the barrier on the lowest free path found, in meV per formula unit", "methods_and_checks": ["DFT, from structures that the learned potential PET-MAD proposed. Each semilocal functional has its own relaxations, and any other method is a single point on those of r²SCAN+rVV10. A film is a bulk cell, strained from its own composition's stress-free polar phase. A barrier is its top over the starting state, so it leaves out the larger climb from any lower structure on the way. On a free path the rows of atoms needn't reverse in step, so its barrier depends on the cell's size. The main method is r²SCAN+rVV10. The other methods have only the saddle that is highest in the main one. Barriers have no measured values. The nearest checks against measurements follow, for r²SCAN+rVV10. The steepest slope of a uniform reversal's energy against its polarisation, on the route where it's least, against the coercive fields along c of (111) HfO2 films with Ce, Y or Zr: 7.7 times as large on 5 values (mark 50%). This missed our marks. Films switch by nuclei and moving walls."], "members": [{"member": "n = 0 (Zr32O64)", "r²SCAN+rVV10": 42.4, "r²SCAN": 41.0, "PBEsol": 41.7, "LDA": 39.4, "HSE06": 40.9}, {"member": "n = 1 (Zr30La2O63)", "r²SCAN+rVV10": 29.5, "r²SCAN": 27.9, "PBEsol": 26.5, "LDA": 23.7, "HSE06": 25.7}, {"member": "n = 2 (Zr28La4O62)", "note": "No value, for a reason that its own record gives."}], "agreement": {"margin": 2.0, "all methods": {"on_each_member's_sign": {"agree": 2, "disagree": 0}, "on_each_pair's_order": {"agree": 1, "disagree": 0}}, "r²SCAN against r²SCAN+rVV10": {"on_each_member's_sign": {"agree": 2, "disagree": 0}, "on_each_pair's_order": {"agree": 1, "disagree": 0}, "mean_difference": -1.5, "mean_absolute_difference_as_percent_of_the_mean_size": 4.2, "mean_absolute_difference_in_changes_between_members_as_percent_of_their_mean_size": 1.6}, "PBEsol against r²SCAN+rVV10": {"on_each_member's_sign": {"agree": 2, "disagree": 0}, "on_each_pair's_order": {"agree": 1, "disagree": 0}, "mean_difference": -1.85, "mean_absolute_difference_as_percent_of_the_mean_size": 5.1, "mean_absolute_difference_in_changes_between_members_as_percent_of_their_mean_size": 17.8}, "LDA against r²SCAN+rVV10": {"on_each_member's_sign": {"agree": 2, "disagree": 0}, "on_each_pair's_order": {"agree": 1, "disagree": 0}, "mean_difference": -4.4, "mean_absolute_difference_as_percent_of_the_mean_size": 12.2, "mean_absolute_difference_in_changes_between_members_as_percent_of_their_mean_size": 21.7}, "HSE06 against r²SCAN+rVV10": {"on_each_member's_sign": {"agree": 2, "disagree": 0}, "on_each_pair's_order": {"agree": 1, "disagree": 0}, "mean_difference": -2.65, "mean_absolute_difference_as_percent_of_the_mean_size": 7.4, "mean_absolute_difference_in_changes_between_members_as_percent_of_their_mean_size": 17.8}}}, {"quantity": "the polarisation that reverses by the tetragonal structure, in μC/cm²", "methods_and_checks": ["DFT, from structures that the learned potential PET-MAD proposed. Each semilocal functional has its own relaxations, and any other method is a single point on those of r²SCAN+rVV10. A film is a bulk cell, strained from its own composition's stress-free polar phase. The nearest checks against measurements follow, for r²SCAN+rVV10. The polarisation by the tetragonal route, against spontaneous ones inferred from Y-doped HfO2 films: 12% off on 3 values (mark 20%). This met our marks. That polarisation, against √3 times the remanent one of (111) HfO2 films with Ce, Y or Zr: 2.1 times as large on 5 values (mark 20%); the changes are 46% off; 2 of 2 go the right way. This missed our marks. A remanent value counts only the part of a film that is polar and switches."], "members": [{"member": "n = 0 (Zr32O64)", "r²SCAN+rVV10": 53.7, "r²SCAN": 51.7, "PBEsol": 54.5, "LDA": 56.4}, {"member": "n = 1 (Zr30La2O63)", "r²SCAN+rVV10": 45.8, "r²SCAN": 44.0, "PBEsol": 46.6, "LDA": 46.4}, {"member": "n = 2 (Zr28La4O62)", "note": "No value, as the reversed state relaxed to a structure nearer to the tetragonal phase."}], "agreement": {"margin": 0.3, "all methods": {"on_each_member's_sign": {"agree": 2, "disagree": 0}, "on_each_pair's_order": {"agree": 1, "disagree": 0}}, "r²SCAN against r²SCAN+rVV10": {"on_each_member's_sign": {"agree": 2, "disagree": 0}, "on_each_pair's_order": {"agree": 1, "disagree": 0}, "mean_difference": -1.9, "mean_absolute_difference_as_percent_of_the_mean_size": 3.8, "mean_absolute_difference_in_changes_between_members_as_percent_of_their_mean_size": 2.5}, "PBEsol against r²SCAN+rVV10": {"on_each_member's_sign": {"agree": 2, "disagree": 0}, "on_each_pair's_order": {"agree": 1, "disagree": 0}, "mean_difference": 0.8, "mean_absolute_difference_as_percent_of_the_mean_size": 1.6, "mean_absolute_difference_in_changes_between_members_as_percent_of_their_mean_size": 0.0}, "LDA against r²SCAN+rVV10": {"on_each_member's_sign": {"agree": 2, "disagree": 0}, "on_each_pair's_order": {"agree": 1, "disagree": 0}, "mean_difference": 1.65, "mean_absolute_difference_as_percent_of_the_mean_size": 3.3, "mean_absolute_difference_in_changes_between_members_as_percent_of_their_mean_size": 26.6}}}, {"quantity": "the polarisation that reverses across the cation planes, in μC/cm²", "methods_and_checks": ["DFT, from structures that the learned potential PET-MAD proposed. Each semilocal functional has its own relaxations, and any other method is a single point on those of r²SCAN+rVV10. A film is a bulk cell, strained from its own composition's stress-free polar phase. The nearest checks against measurements follow, for r²SCAN+rVV10. The polarisation by the tetragonal route, against spontaneous ones inferred from Y-doped HfO2 films: 12% off on 3 values (mark 20%). This met our marks. That polarisation, against √3 times the remanent one of (111) HfO2 films with Ce, Y or Zr: 2.1 times as large on 5 values (mark 20%); the changes are 46% off; 2 of 2 go the right way. This missed our marks. A remanent value counts only the part of a film that is polar and switches."], "members": [{"member": "n = 0 (Zr32O64)", "r²SCAN+rVV10": 66.4, "r²SCAN": 67.8, "PBEsol": 66.2, "LDA": 66.1}, {"member": "n = 1 (Zr30La2O63)", "r²SCAN+rVV10": 65.3, "r²SCAN": 66.8, "PBEsol": 65.7, "LDA": 65.7}, {"member": "n = 2 (Zr28La4O62)", "note": "No value, as the reversed state relaxed to a structure nearer to the tetragonal phase."}], "agreement": {"margin": 0.3, "all methods": {"on_each_member's_sign": {"agree": 2, "disagree": 0}, "on_each_pair's_order": {"agree": 1, "disagree": 0}}, "r²SCAN against r²SCAN+rVV10": {"on_each_member's_sign": {"agree": 2, "disagree": 0}, "on_each_pair's_order": {"agree": 1, "disagree": 0}, "mean_difference": 1.45, "mean_absolute_difference_as_percent_of_the_mean_size": 2.2, "mean_absolute_difference_in_changes_between_members_as_percent_of_their_mean_size": 9.1}, "PBEsol against r²SCAN+rVV10": {"on_each_member's_sign": {"agree": 2, "disagree": 0}, "on_each_pair's_order": {"agree": 1, "disagree": 0}, "mean_difference": 0.1, "mean_absolute_difference_as_percent_of_the_mean_size": 0.5, "mean_absolute_difference_in_changes_between_members_as_percent_of_their_mean_size": 54.5}, "LDA against r²SCAN+rVV10": {"on_each_member's_sign": {"agree": 2, "disagree": 0}, "on_each_pair's_order": {"agree": 1, "disagree": 0}, "mean_difference": 0.05, "mean_absolute_difference_as_percent_of_the_mean_size": 0.5, "mean_absolute_difference_in_changes_between_members_as_percent_of_their_mean_size": 63.6}}}]}